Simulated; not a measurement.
{"formula": "Na4CuPoO6", "space_group": "C2/c", "property": "Bader charges", "method": {"name": "r²SCAN+U (U = 3 eV on Cu), with Bader's analysis of the density", "program": "our DFT code", "known_error": "In our tests on over 100 crystals, our DFT code's and VASP's mean charges of an element differed by 0.01 e in the median, and by about 0.3 e at most, in perchlorates, where our DFT code's match a calculation with all the electrons."}, "notes": ["A Bader charge is not an oxidation state: in a salt it's usually smaller, and in an alloy it also counts how the atoms share the space.", "Our own script averages the atoms' charges, and gives any maximum of the density on a bond between two like atoms of a non-metal or metalloid to those atoms.", "The values leave out spin–orbit coupling.", "The remaining notes are on the crystal's structure and ground state.", "Nearly all the compounds of Po from which the hull is built are copies of like elements' compounds, so a missing competing phase is likelier than usual.", "In our tests on ten oxides and oxychlorides of divalent Cu, the gap in r²SCAN with a U missed measured ones by 0.4 eV on average, and was from 1.0 too narrow to 0.4 too wide.", "r²SCAN+U can choose the wrong magnetic order, or give one to a crystal that really has none."], "caution": "The crystal's structure or ground state is in some doubt; see the notes after the results.", "structure": {"cell": {"a": 5.728, "b": 10.015, "c": 10.632, "beta": 103.98}, "sites": [["Na", "4e", 0, 0.2268, 0.25], ["Na", "4e", 0, 0.5663, 0.25], ["Na", "8f", 0.2431, 0.4131, 0.501], ["Cu", "4c", 0.25, 0.25, 0], ["Po", "4e", 0, 0.8973, 0.25], ["O", "8f", 0.0727, 0.2494, 0.6227], ["O", "8f", 0.1136, 0.0395, 0.1462], ["O", "8f", 0.1614, 0.38, 0.1216]], "relaxed_in": "r²SCAN+U (U = 3 eV on Cu)", "starting_structure": "a guess, made by putting other elements into another crystal's structure, with its cell estimated from like compounds, by learned potentials and a fit to DFT's volumes"}, "values": {"mean_charges_e": {"Na": 0.87, "Cu": 1.14, "Po": 2.89, "O": -1.25}, "mean_basin_volumes_Å3": {"Na": 8.0, "Cu": 11.1, "Po": 12.1, "O": 15.5}}, "ground_state": {"method": "r²SCAN+U", "program": "our DFT code", "energy_above_hull_meV_per_atom": 0, "magnetic_order": "ferromagnetic", "kind_of_order_is_decided_in_this_method": false}, "notes_on_the_results": {"notes": ["The remaining notes are on the crystal's structure and ground state.", "The magnetic order is undecided, since the lowest states are too close to rank with confidence.", "The gap depends on the order: in r²SCAN+U and on the same k-points, another state, with opposed spins and no net moment, has a gap that is 0.07 eV wider."]}, "run_times": {"this_property": ["Our DFT code, r²SCAN+U single point with Bader charges (24 atoms, 144 k-points, spin-polarised): 89 s on 16 vCPUs (Intel Xeon)."]}}